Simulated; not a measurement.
{"pair": "P–Tl", "atomic_numbers": [15, 81], "series": ["Short-range repulsion between P and another atom", "Short-range repulsion between Tl and another atom"], "about": "The energy of two neutral atoms as they're pushed together, over that of the separate atoms in the same method. It sets how an ion scatters and slows in plasma etching, sputtering and implantation. Each value is that of the lowest electronic state found with the nuclei at rest. A real collision can be too fast to stay in that state, and can eject electrons, and in a solid the neighbours change the last few eV.", "method": "All-electron calculations in PySCF, spin-unrestricted, with scalar relativity (spin-free X2C), Gaussian nuclei, density fitting and no spin–orbit coupling. The basis is Dyall's uncontracted all-electron triple-zeta one, to which we added even-tempered diffuse functions, and d and f functions in its gaps. It has no counterpoise correction. Of the functionals, r²SCAN is the main one, and only ωB97M-V has a term for dispersion.", "search": "At each distance r²SCAN searched the spins and the numbers of filled σ, π, δ and φ orbitals, in the like double-zeta basis, with real orbitals and the symmetry C2v. It moved one electron at a time, tried the neighbouring distances' configurations and orbitals, and tried opposite spins on the two atoms. The other methods ranked up to twelve of its configurations within 2 eV of its lowest, in that basis. Its own lowest few and each of theirs were then run in the triple-zeta basis, where each method gives its lowest. They all start from r²SCAN's orbitals, so they can miss a state that it puts higher or lacks, as where Hartree–Fock would part the two spins further, or slide into another of the same symmetry. No solution's stability was tested, so one may be a saddle point, and too high. For each free atom, up to eight within 2 eV were run in every method. A d-block atom was also run from every high-spin filling of its s and d orbitals, and of their hybrids. Under about 100 eV, Hartree–Fock then made a like search of its own for the pair, and gives the lower of its two results. MP2 and CCSD(T) weren't run on that search's states.", "correlated_methods": "CCSD(T) is unrestricted MP2 in the triple-zeta basis, plus the difference between CCSD(T) and MP2 in the double-zeta one, without its highest empty orbitals. For the pair it's the lowest over the configurations that are lowest in r²SCAN, ωB97M-V or MP2. A run with an amplitude over 0.6 has broken down, and isn't counted, for the pair or for an atom. CCSD(T) also needs the same Hartree–Fock determinant in both bases. So under 100 eV it isn't given where a jump in the difference between their MP2 correlation energies suggests otherwise, as at about 0.2% of points. MP2 and CCSD(T) correlate the outer 18 of the 96 electrons, and are given only at distances where a gap still lies between those and the rest. In MP2 tests of four heavy pairs that freeze shallow shells, that raised the repulsion by up to 4% at 20 to 110 eV, and by up to 16% at a few eV.", "formulas": "ZBL, Kr–C and Molière aren't calculations of this pair. They're the general screened Coulomb formulas that simulators of sputtering and implantation use, with the last two on Firsov's screening length, as in SDTrimSP's manual (Mutzke et al., report IPP 2019-02).", "numerical_checks": "A sample of 89 pairs was searched again, about twice as widely. Atoms with open d shells are the hardest to search, and there is one such atom in 39 of those pairs, and two in 14. Of the sample's 1845 distances, the second search was over 0.05 eV lower at 5 (at worst by 0.08 eV, for Mg–La at 2.2 Å, or 4% of its energy of 2.11 eV), and the first at 4 (at worst by 0.12 eV, for Br–Zr at 2 Å, or 7.1% of its energy of -1.67 eV). At 24 test geometries of 12 pairs, a much finer grid, exact integrals on the same density, and dropping fewer nearly dependent functions each moved r²SCAN's repulsion by at most 0.004 eV, and at most 0.7%.", "lab_check": "This sort of pair hasn't been checked against measurements, which we have only for pairs of noble gases. Pairs of noble gases missed our check against 26 curves of 14 pairs, which were fitted to the scattering of fast beams between 1954 and 1974, and mostly come from one review (Leonas, Sov. Phys. Usp. 15, 266 (1973)). At the middles of those curves, from 0.4 to 78 eV, r²SCAN's closest approach is off by a mean 5.4% (the mark was 5%, the signed mean is +3.7% and the worst 13%), CCSD(T)'s by 5.4% and the ZBL formula's by 9.7%. In its changes between pairs, of a mean 0.61 Å, r²SCAN is off by 21% (the mark was a third), with the right sign in 219 of the 222 over 0.1 Å.", "doubts": ["All the methods lack spin–orbit coupling, which is strong in Tl. In rough tests of six pairs with W, Pt, Pb or Bi (smeared r²SCAN without spin, in the double-zeta basis), it raised the repulsion by 8 to 48% at 2 to 5 eV, and moved it by up to 5% near 35 eV, and by at most 0.6% over 200 eV. So the last few eV are probably too low, and the free atom's spin needn't be the real one's."], "free_atoms_in_r²SCAN": {"P": {"spin": 3, "highest_filled_level_eV": -6.68}, "Tl": {"spin": 1, "highest_filled_level_eV": -2.89}}, "energies_eV": [{"distance_Å": 0.25, "r²SCAN": 11220.1, "LDA": 11200.6, "PBE0": 11215.9, "ωB97M-V": 11219.4, "Hartree–Fock": 11230.4, "ZBL": 11991.2, "Kr–C": 11130.0, "Molière": 11309.3}, {"distance_Å": 0.3, "r²SCAN": 7201.1, "LDA": 7184.2, "PBE0": 7197.3, "ωB97M-V": 7200.2, "Hartree–Fock": 7209.0, "ZBL": 7718.8, "Kr–C": 7154.2, "Molière": 7577.2}, {"distance_Å": 0.35, "r²SCAN": 4861.2, "LDA": 4846.2, "PBE0": 4858.0, "ωB97M-V": 4860.7, "Hartree–Fock": 4868.7, "ZBL": 5190.4, "Kr–C": 4793.2, "Molière": 5308.5}, {"distance_Å": 0.4, "r²SCAN": 3390.9, "LDA": 3377.9, "PBE0": 3388.3, "ωB97M-V": 3390.6, "Hartree–Fock": 3397.9, "ZBL": 3611.2, "Kr–C": 3315.6, "Molière": 3835.7}, {"distance_Å": 0.45, "r²SCAN": 2415.0, "LDA": 2404.0, "PBE0": 2413.0, "ωB97M-V": 2414.9, "Hartree–Fock": 2420.6, "ZBL": 2582.0, "Kr–C": 2353.3, "Molière": 2833.3}, {"distance_Å": 0.5, "r²SCAN": 1757.0, "LDA": 1747.5, "PBE0": 1755.5, "ωB97M-V": 1756.9, "Hartree–Fock": 1761.9, "MP2": 1759.7, "CCSD(T)": 1760.0, "ZBL": 1887.8, "Kr–C": 1706.4, "Molière": 2126.9}, {"distance_Å": 0.6, "r²SCAN": 993.0, "LDA": 985.4, "PBE0": 992.1, "ωB97M-V": 993.1, "Hartree–Fock": 998.1, "MP2": 995.5, "CCSD(T)": 996.0, "ZBL": 1063.1, "Kr–C": 944.5, "Molière": 1240.4}, {"distance_Å": 0.7, "r²SCAN": 597.8, "LDA": 591.6, "PBE0": 597.2, "ωB97M-V": 597.9, "Hartree–Fock": 603.2, "MP2": 600.5, "CCSD(T)": 600.8, "ZBL": 630.9, "Kr–C": 551.1, "Molière": 746.6}, {"distance_Å": 0.8, "r²SCAN": 364.4, "LDA": 359.3, "PBE0": 363.9, "ωB97M-V": 364.4, "Hartree–Fock": 369.3, "MP2": 365.9, "CCSD(T)": 366.6, "ZBL": 389.3, "Kr–C": 334.3, "Molière": 459.3}, {"distance_Å": 0.9, "r²SCAN": 223.7, "LDA": 219.8, "PBE0": 223.5, "ωB97M-V": 223.7, "Hartree–Fock": 227.7, "MP2": 224.4, "CCSD(T)": 225.1, "ZBL": 247.6, "Kr–C": 208.7, "Molière": 287.1}, {"distance_Å": 1.0, "r²SCAN": 139.9, "LDA": 136.7, "PBE0": 139.8, "ωB97M-V": 139.9, "Hartree–Fock": 143.3, "MP2": 140.0, "CCSD(T)": 140.7, "ZBL": 161.5, "Kr–C": 133.1, "Molière": 181.8}, {"distance_Å": 1.1, "r²SCAN": 89.26, "LDA": 86.58, "PBE0": 89.26, "ωB97M-V": 89.25, "Hartree–Fock": 92.5, "MP2": 89.11, "CCSD(T)": 89.81, "ZBL": 107.6, "Kr–C": 86.28, "Molière": 116.2}, {"distance_Å": 1.2, "r²SCAN": 57.77, "LDA": 55.43, "PBE0": 57.82, "ωB97M-V": 57.77, "Hartree–Fock": 60.96, "MP2": 57.49, "CCSD(T)": 58.21, "ZBL": 73.08, "Kr–C": 56.63, "Molière": 74.96}, {"distance_Å": 1.3, "r²SCAN": 37.56, "LDA": 35.46, "PBE0": 37.63, "ωB97M-V": 37.55, "Hartree–Fock": 40.75, "MP2": 37.24, "CCSD(T)": 37.96, "ZBL": 50.51, "Kr–C": 37.53, "Molière": 48.68}, {"distance_Å": 1.4, "r²SCAN": 24.24, "LDA": 22.33, "PBE0": 24.33, "ωB97M-V": 24.24, "Hartree–Fock": 27.42, "MP2": 23.93, "CCSD(T)": 24.63, "ZBL": 35.47, "Kr–C": 25.07, "Molière": 31.8}, {"distance_Å": 1.5, "r²SCAN": 15.35, "LDA": 13.6, "PBE0": 15.45, "ωB97M-V": 15.36, "Hartree–Fock": 18.51, "MP2": 15.07, "CCSD(T)": 15.72, "ZBL": 25.27, "Kr–C": 16.85, "Molière": 20.88}, {"distance_Å": 1.6, "r²SCAN": 9.402, "LDA": 7.795, "PBE0": 9.512, "ωB97M-V": 9.436, "Hartree–Fock": 12.51, "MP2": 9.149, "CCSD(T)": 9.754, "ZBL": 18.24, "Kr–C": 11.39, "Molière": 13.77}, {"distance_Å": 1.8, "r²SCAN": 2.902, "LDA": 1.508, "PBE0": 3.002, "ωB97M-V": 2.956, "Hartree–Fock": 5.697, "MP2": 2.693, "CCSD(T)": 3.174, "ZBL": 9.852, "Kr–C": 5.265, "Molière": 6.057}, {"distance_Å": 2.0, "r²SCAN": 0.16, "LDA": -0.929, "PBE0": 0.271, "ωB97M-V": 0.307, "Hartree–Fock": 2.15, "MP2": 0.168, "CCSD(T)": 0.498, "ZBL": 5.534, "Kr–C": 2.467, "Molière": 2.698}, {"distance_Å": 2.2, "r²SCAN": -1.187, "LDA": -1.964, "PBE0": -1.102, "ωB97M-V": -1.048, "Hartree–Fock": 0.604, "MP2": -0.819, "CCSD(T)": -0.778, "ZBL": 3.207, "Kr–C": 1.168, "Molière": 1.214}, {"distance_Å": 2.4, "r²SCAN": -1.609, "LDA": -2.311, "PBE0": -1.547, "ωB97M-V": -1.507, "Hartree–Fock": -0.259, "MP2": -1.242, "CCSD(T)": -1.26, "ZBL": 1.903, "Kr–C": 0.558, "Molière": 0.551}], "closest_approach": {"about": "The turning point of a head-on collision with that energy in the centre-of-mass frame, by interpolating each method's energies.", "values": [{"energy_eV": 1, "distance_Å": {"r²SCAN": 1.921, "LDA": 1.83, "PBE0": 1.931, "ωB97M-V": 1.932, "Hartree–Fock": 2.138, "MP2": 1.911, "CCSD(T)": 1.949, "ZBL": 2.657, "Kr–C": 2.242, "Molière": 2.249}, "formulas'_errors_in_%_of_r²SCAN's_distance": {"ZBL": 38.3, "Kr–C": 16.7, "Molière": 17.1}, "of_the_methods_but_Hartree–Fock": {"spread_in_%_of_r²SCAN's_distance": 6.2, "against_ZBL": "all stop the atoms closer together"}}, {"energy_eV": 3, "distance_Å": {"r²SCAN": 1.795, "LDA": 1.732, "PBE0": 1.8, "ωB97M-V": 1.798, "Hartree–Fock": 1.936, "MP2": 1.784, "CCSD(T)": 1.809, "ZBL": 2.225, "Kr–C": 1.948, "Molière": 1.974}, "formulas'_errors_in_%_of_r²SCAN's_distance": {"ZBL": 23.9, "Kr–C": 8.5, "Molière": 9.9}, "of_the_methods_but_Hartree–Fock": {"spread_in_%_of_r²SCAN's_distance": 4.3, "against_ZBL": "all stop the atoms closer together"}}, {"energy_eV": 10, "distance_Å": {"r²SCAN": 1.588, "LDA": 1.557, "PBE0": 1.59, "ωB97M-V": 1.588, "Hartree–Fock": 1.658, "MP2": 1.583, "CCSD(T)": 1.595, "ZBL": 1.795, "Kr–C": 1.633, "Molière": 1.677}, "formulas'_errors_in_%_of_r²SCAN's_distance": {"ZBL": 13.0, "Kr–C": 2.9, "Molière": 5.6}, "of_the_methods_but_Hartree–Fock": {"spread_in_%_of_r²SCAN's_distance": 2.4, "against_ZBL": "all stop the atoms closer together"}}, {"energy_eV": 30, "distance_Å": {"r²SCAN": 1.352, "LDA": 1.337, "PBE0": 1.352, "ωB97M-V": 1.352, "Hartree–Fock": 1.377, "MP2": 1.349, "CCSD(T)": 1.355, "ZBL": 1.449, "Kr–C": 1.355, "Molière": 1.414}, "formulas'_errors_in_%_of_r²SCAN's_distance": {"ZBL": 7.2, "Kr–C": 0.3, "Molière": 4.6}, "of_the_methods_but_Hartree–Fock": {"spread_in_%_of_r²SCAN's_distance": 1.3, "against_ZBL": "all stop the atoms closer together"}}, {"energy_eV": 100, "distance_Å": {"r²SCAN": 1.074, "LDA": 1.068, "PBE0": 1.074, "ωB97M-V": 1.074, "Hartree–Fock": 1.082, "MP2": 1.074, "CCSD(T)": 1.076, "ZBL": 1.119, "Kr–C": 1.066, "Molière": 1.134}, "formulas'_errors_in_%_of_r²SCAN's_distance": {"ZBL": 4.1, "Kr–C": -0.8, "Molière": 5.6}, "of_the_methods_but_Hartree–Fock": {"spread_in_%_of_r²SCAN's_distance": 0.7, "against_ZBL": "all stop the atoms closer together"}}, {"energy_eV": 300, "distance_Å": {"r²SCAN": 0.84, "LDA": 0.836, "PBE0": 0.839, "ωB97M-V": 0.84, "Hartree–Fock": 0.843, "MP2": 0.84, "CCSD(T)": 0.841, "ZBL": 0.857, "Kr–C": 0.823, "Molière": 0.891}, "formulas'_errors_in_%_of_r²SCAN's_distance": {"ZBL": 2.1, "Kr–C": -2.0, "Molière": 6.1}, "of_the_methods_but_Hartree–Fock": {"spread_in_%_of_r²SCAN's_distance": 0.5, "against_ZBL": "all stop the atoms closer together"}}, {"energy_eV": 1000, "distance_Å": {"r²SCAN": 0.599, "LDA": 0.597, "PBE0": 0.599, "ωB97M-V": 0.599, "Hartree–Fock": 0.6, "MP2": 0.599, "CCSD(T)": 0.599, "ZBL": 0.611, "Kr–C": 0.59, "Molière": 0.642}, "formulas'_errors_in_%_of_r²SCAN's_distance": {"ZBL": 2.1, "Kr–C": -1.5, "Molière": 7.2}, "of_the_methods_but_Hartree–Fock": {"spread_in_%_of_r²SCAN's_distance": 0.3, "against_ZBL": "all stop the atoms closer together"}}, {"energy_eV": 3000, "distance_Å": {"r²SCAN": 0.4177, "LDA": 0.4171, "PBE0": 0.4176, "ωB97M-V": 0.4177, "Hartree–Fock": 0.418, "ZBL": 0.4272, "Kr–C": 0.4142, "Molière": 0.4403}, "formulas'_errors_in_%_of_r²SCAN's_distance": {"ZBL": 2.3, "Kr–C": -0.8, "Molière": 5.4}, "of_the_methods_but_Hartree–Fock": {"spread_in_%_of_r²SCAN's_distance": 0.1, "against_ZBL": "all stop the atoms closer together"}}]}, "momentum_transfer_cross_section": {"about": "The classical scattering integral of 1 − cos θ over the impact area, at that energy in the centre-of-mass frame, by our own quadrature. A calculated curve counts only where it's positive, so the pair's attraction is left out. The nuclear stopping is the energy that the moving atom loses to one at rest, integrated over the impact area, and so is that area times half its loss in a head-on collision. It's for the elements' mean masses, and leaves out electronic stopping.", "values": [{"energy_eV": 100, "area_Å²": {"r²SCAN": 4.22, "LDA": 4.16, "PBE0": 4.22, "ωB97M-V": 4.21, "Hartree–Fock": 4.28, "MP2": 4.21, "CCSD(T)": 4.23, "ZBL": 4.6, "Kr–C": 4.14, "Molière": 4.62}, "formulas'_errors_in_%_of_r²SCAN's_area": {"ZBL": 9.0, "Kr–C": -1.8, "Molière": 9.6}, "nuclear_stopping": {"P on Tl": {"energy_in_the_laboratory_eV": 115, "eV_Å²": {"r²SCAN": 111.0, "ZBL": 121.0}}, "Tl on P": {"energy_in_the_laboratory_eV": 760, "eV_Å²": {"r²SCAN": 732.0, "ZBL": 798.0}}}}, {"energy_eV": 300, "area_Å²": {"r²SCAN": 2.63, "LDA": 2.61, "PBE0": 2.63, "ωB97M-V": 2.63, "Hartree–Fock": 2.65, "MP2": 2.63, "CCSD(T)": 2.64, "ZBL": 2.77, "Kr–C": 2.54, "Molière": 2.95}, "formulas'_errors_in_%_of_r²SCAN's_area": {"ZBL": 5.1, "Kr–C": -3.3, "Molière": 12.0}, "nuclear_stopping": {"P on Tl": {"energy_in_the_laboratory_eV": 345, "eV_Å²": {"r²SCAN": 208.0, "ZBL": 218.0}}, "Tl on P": {"energy_in_the_laboratory_eV": 2280, "eV_Å²": {"r²SCAN": 1370.0, "ZBL": 1440.0}}}}, {"energy_eV": 1000, "area_Å²": {"r²SCAN": 1.42, "LDA": 1.41, "PBE0": 1.42, "ωB97M-V": 1.42, "Hartree–Fock": 1.43, "MP2": 1.42, "CCSD(T)": 1.42, "ZBL": 1.46, "Kr–C": 1.36, "Molière": 1.61}, "formulas'_errors_in_%_of_r²SCAN's_area": {"ZBL": 3.1, "Kr–C": -4.3, "Molière": 13.6}, "nuclear_stopping": {"P on Tl": {"energy_in_the_laboratory_eV": 1152, "eV_Å²": {"r²SCAN": 374.0, "ZBL": 386.0}}, "Tl on P": {"energy_in_the_laboratory_eV": 7598, "eV_Å²": {"r²SCAN": 2470.0, "ZBL": 2540.0}}}}, {"energy_eV": 3000, "area_Å²": {"r²SCAN": 0.717, "LDA": 0.714, "PBE0": 0.716, "ωB97M-V": 0.717, "Hartree–Fock": 0.718, "ZBL": 0.748, "Kr–C": 0.701, "Molière": 0.815}, "formulas'_errors_in_%_of_r²SCAN's_area": {"ZBL": 4.3, "Kr–C": -2.2, "Molière": 13.8}, "nuclear_stopping": {"P on Tl": {"energy_in_the_laboratory_eV": 3455, "eV_Å²": {"r²SCAN": 566.0, "ZBL": 590.0}}, "Tl on P": {"energy_in_the_laboratory_eV": 22795, "eV_Å²": {"r²SCAN": 3730.0, "ZBL": 3900.0}}}}]}, "electronic_states": {"about": "In r²SCAN. The screening is the energy as a share of the bare nuclei's repulsion. The spin is the excess of electrons with one spin over those with the other, or 2S. Where S² is well over S(S + 1), the determinant mixes several spin states, and its spin needn't be the true ground state's. Other methods' spins are given where their lowest configuration's differs. A dipole is positive if the second atom's end is. The next configuration's energy is over the lowest's, and is given only where one that was run lies within 1 eV. It has to differ in its numbers of σ, π, δ or φ electrons, or of doubly filled orbitals.", "values": [{"distance_Å": 0.25, "screening": 0.16, "electrons": "35 σ, 40 π, 17 δ, 4 φ", "spin": 2, "S²": 2.01, "highest_filled_level_eV": -2.63, "dipole_D": 0.09, "spin_in_other_methods": {"ωB97M-V": 0, "Hartree–Fock": 0}, "next_configuration_eV": 0.49, "starts_tried": 15}, {"distance_Å": 0.3, "screening": 0.123, "electrons": "36 σ, 40 π, 16 δ, 4 φ", "spin": 0, "S²": 0.0, "highest_filled_level_eV": -3.55, "dipole_D": 4.65, "next_configuration_eV": 0.39, "starts_tried": 12}, {"distance_Å": 0.35, "screening": 0.0972, "electrons": "36 σ, 40 π, 16 δ, 4 φ", "spin": 0, "S²": 0.0, "highest_filled_level_eV": -3.19, "dipole_D": 5.19, "next_configuration_eV": 0.1, "starts_tried": 12}, {"distance_Å": 0.4, "screening": 0.0775, "electrons": "35 σ, 40 π, 17 δ, 4 φ", "spin": 2, "S²": 2.0, "highest_filled_level_eV": -1.64, "dipole_D": 2.78, "spin_in_other_methods": {"LDA": 0, "PBE0": 0, "ωB97M-V": 0, "Hartree–Fock": 0}, "next_configuration_eV": 0.05, "starts_tried": 12}, {"distance_Å": 0.45, "screening": 0.0621, "electrons": "35 σ, 41 π, 16 δ, 4 φ", "spin": 2, "S²": 2.0, "highest_filled_level_eV": -2.39, "dipole_D": 1.39, "spin_in_other_methods": {"LDA": 0, "PBE0": 0, "ωB97M-V": 0}, "next_configuration_eV": 0.07, "starts_tried": 15}, {"distance_Å": 0.5, "screening": 0.0502, "electrons": "35 σ, 41 π, 16 δ, 4 φ", "spin": 2, "S²": 2.0, "highest_filled_level_eV": -2.4, "dipole_D": 1.04, "spin_in_other_methods": {"LDA": 0, "PBE0": 0, "ωB97M-V": 0, "MP2": 0, "CCSD(T)": 0}, "next_configuration_eV": 0.12, "starts_tried": 17}, {"distance_Å": 0.6, "screening": 0.0341, "electrons": "36 σ, 40 π, 16 δ, 4 φ", "spin": 0, "S²": 0.75, "highest_filled_level_eV": -2.46, "dipole_D": 1.85, "spin_in_other_methods": {"Hartree–Fock": 2, "MP2": 2, "CCSD(T)": 2}, "next_configuration_eV": 0.01, "starts_tried": 9}, {"distance_Å": 0.7, "screening": 0.0239, "electrons": "36 σ, 40 π, 16 δ, 4 φ", "spin": 0, "S²": 0.53, "highest_filled_level_eV": -3.17, "dipole_D": -2.04, "next_configuration_eV": 0.31, "starts_tried": 8}, {"distance_Å": 0.8, "screening": 0.0167, "electrons": "36 σ, 40 π, 16 δ, 4 φ", "spin": 0, "S²": 0.0, "highest_filled_level_eV": -6.03, "dipole_D": -1.25, "starts_tried": 5}, {"distance_Å": 0.9, "screening": 0.0115, "electrons": "36 σ, 40 π, 16 δ, 4 φ", "spin": 0, "S²": 0.0, "highest_filled_level_eV": -7.56, "dipole_D": 0.09, "starts_tried": 6}, {"distance_Å": 1.0, "screening": 0.008, "electrons": "36 σ, 40 π, 16 δ, 4 φ", "spin": 0, "S²": 0.0, "highest_filled_level_eV": -7.02, "dipole_D": 0.63, "starts_tried": 5}, {"distance_Å": 1.1, "screening": 0.00561, "electrons": "36 σ, 40 π, 16 δ, 4 φ", "spin": 0, "S²": 0.0, "highest_filled_level_eV": -6.7, "dipole_D": 0.92, "starts_tried": 5}, {"distance_Å": 1.2, "screening": 0.00396, "electrons": "36 σ, 40 π, 16 δ, 4 φ", "spin": 0, "S²": 0.0, "highest_filled_level_eV": -6.49, "dipole_D": 1.15, "starts_tried": 5}, {"distance_Å": 1.3, "screening": 0.00279, "electrons": "36 σ, 40 π, 16 δ, 4 φ", "spin": 0, "S²": 0.0, "highest_filled_level_eV": -6.34, "dipole_D": 1.39, "starts_tried": 7}, {"distance_Å": 1.4, "screening": 0.00194, "electrons": "36 σ, 40 π, 16 δ, 4 φ", "spin": 0, "S²": 0.0, "highest_filled_level_eV": -6.21, "dipole_D": 1.65, "starts_tried": 7}, {"distance_Å": 1.5, "screening": 0.00132, "electrons": "36 σ, 40 π, 16 δ, 4 φ", "spin": 0, "S²": 0.0, "highest_filled_level_eV": -6.08, "dipole_D": 1.93, "starts_tried": 7}, {"distance_Å": 1.6, "screening": 0.00086, "electrons": "36 σ, 40 π, 16 δ, 4 φ", "spin": 0, "S²": 0.0, "highest_filled_level_eV": -5.96, "dipole_D": 2.21, "starts_tried": 7}, {"distance_Å": 1.8, "screening": 0.000299, "electrons": "36 σ, 40 π, 16 δ, 4 φ", "spin": 0, "S²": 0.0, "highest_filled_level_eV": -5.69, "dipole_D": 2.74, "spin_in_other_methods": {"Hartree–Fock": 2}, "next_configuration_eV": 0.57, "starts_tried": 8}, {"distance_Å": 2.0, "screening": 1.83e-05, "electrons": "37 σ, 39 π, 16 δ, 4 φ", "spin": 2, "S²": 2.01, "highest_filled_level_eV": -5.38, "dipole_D": 1.63, "spin_in_other_methods": {"LDA": 0, "MP2": 0, "CCSD(T)": 0}, "next_configuration_eV": 0.17, "starts_tried": 12}, {"distance_Å": 2.2, "screening": -0.000149, "electrons": "37 σ, 39 π, 16 δ, 4 φ", "spin": 2, "S²": 2.01, "highest_filled_level_eV": -5.04, "dipole_D": 2.21, "next_configuration_eV": 0.59, "starts_tried": 16}, {"distance_Å": 2.4, "screening": -0.000221, "electrons": "37 σ, 39 π, 16 δ, 4 φ", "spin": 2, "S²": 2.02, "highest_filled_level_eV": -4.72, "dipole_D": 2.85, "next_configuration_eV": 0.1, "starts_tried": 16}]}, "convergence_with_the_basis": [{"distance_Å": 0.4, "r²SCAN_eV": {"double_zeta": 3420.4, "triple_zeta": 3390.9, "quadruple_zeta": 3386.9}, "triple_over_quadruple_in_%": 0.1}, {"distance_Å": 0.8, "r²SCAN_eV": {"double_zeta": 369.0, "triple_zeta": 364.4, "quadruple_zeta": 363.5}, "triple_over_quadruple_in_%": 0.2}, {"distance_Å": 1.4, "r²SCAN_eV": {"double_zeta": 25.01, "triple_zeta": 24.24, "quadruple_zeta": 24.13}, "triple_over_quadruple_in_%": 0.4}, {"distance_Å": 1.8, "r²SCAN_eV": {"double_zeta": 3.104, "triple_zeta": 2.902, "quadruple_zeta": 2.863}, "triple_over_quadruple_in_%": 1.3}], "against_VASP": {"about": "How close VASP's PAW files can come. These are other runs than those above: r²SCAN without spin and with Fermi smearing of 0.3 eV, for the pair and its atoms, so that both codes treat spin and occupations alike. The values are free energies. VASP had its PBE-made files, a cubic box of 11 Å and the stated cutoff. Its error is against PySCF with all electrons, and includes those of its frozen cores, its overlapping spheres, its cutoff and its box, and that of PySCF's basis. The box's reached 3.5% in tests with Cs, at 3 eV. VASP's error is given as a percentage only where the all-electron repulsion is over 3 eV. A null is a run that didn't converge or finish, as VASP's may not where its spheres overlap far.", "values": [{"distance_Å": 0.9, "all_electrons_eV": 222.8, "VASP_eV": {"P and Tl at 400 eV": 94.84, "P and Tl_d at 400 eV": 156.7, "P_h and Tl_sv_GW at 900 eV": 160.3}, "error_in_%": {"P and Tl at 400 eV": -57.4, "P and Tl_d at 400 eV": -29.7, "P_h and Tl_sv_GW at 900 eV": -28.1}}, {"distance_Å": 1.0, "all_electrons_eV": 139.0, "VASP_eV": {"P and Tl at 400 eV": 73.18, "P and Tl_d at 400 eV": 110.1, "P_h and Tl_sv_GW at 900 eV": 112.8}, "error_in_%": {"P and Tl at 400 eV": -47.3, "P and Tl_d at 400 eV": -20.8, "P_h and Tl_sv_GW at 900 eV": -18.9}}, {"distance_Å": 1.1, "all_electrons_eV": 88.34, "VASP_eV": {"P and Tl at 400 eV": 56.1, "P and Tl_d at 400 eV": 77.33, "P_h and Tl_sv_GW at 900 eV": 78.9}, "error_in_%": {"P and Tl at 400 eV": -36.5, "P and Tl_d at 400 eV": -12.5, "P_h and Tl_sv_GW at 900 eV": -10.7}}, {"distance_Å": 1.2, "all_electrons_eV": 56.85, "VASP_eV": {"P and Tl at 400 eV": 42.62, "P and Tl_d at 400 eV": 53.51, "P_h and Tl_sv_GW at 900 eV": 54.06}, "error_in_%": {"P and Tl at 400 eV": -25.0, "P and Tl_d at 400 eV": -5.9, "P_h and Tl_sv_GW at 900 eV": -4.9}}, {"distance_Å": 1.3, "all_electrons_eV": 36.63, "VASP_eV": {"P and Tl at 400 eV": 31.73, "P and Tl_d at 400 eV": 35.98, "P_h and Tl_sv_GW at 900 eV": 36.01}, "error_in_%": {"P and Tl at 400 eV": -13.4, "P and Tl_d at 400 eV": -1.8, "P_h and Tl_sv_GW at 900 eV": -1.7}}, {"distance_Å": 1.4, "all_electrons_eV": 23.31, "VASP_eV": {"P and Tl at 400 eV": 22.82, "P and Tl_d at 400 eV": 23.3, "P_h and Tl_sv_GW at 900 eV": 23.24}, "error_in_%": {"P and Tl at 400 eV": -2.1, "P and Tl_d at 400 eV": 0.0, "P_h and Tl_sv_GW at 900 eV": -0.3}}, {"distance_Å": 1.5, "all_electrons_eV": 14.41, "VASP_eV": {"P and Tl at 400 eV": 15.64, "P and Tl_d at 400 eV": 14.44, "P_h and Tl_sv_GW at 900 eV": 14.41}, "error_in_%": {"P and Tl at 400 eV": 8.6, "P and Tl_d at 400 eV": 0.2, "P_h and Tl_sv_GW at 900 eV": 0.0}}, {"distance_Å": 1.6, "all_electrons_eV": 8.438, "VASP_eV": {"P and Tl at 400 eV": 10.09, "P and Tl_d at 400 eV": 8.424, "P_h and Tl_sv_GW at 900 eV": 8.436}, "error_in_%": {"P and Tl at 400 eV": 19.6, "P and Tl_d at 400 eV": -0.2, "P_h and Tl_sv_GW at 900 eV": 0.0}}, {"distance_Å": 1.8, "all_electrons_eV": 1.807, "VASP_eV": {"P and Tl at 400 eV": 3.122, "P and Tl_d at 400 eV": 1.768, "P_h and Tl_sv_GW at 900 eV": 1.795}}, {"distance_Å": 2.0, "all_electrons_eV": -1.062, "VASP_eV": {"P and Tl at 400 eV": -0.25, "P and Tl_d at 400 eV": -1.085, "P_h and Tl_sv_GW at 900 eV": -1.07}}, {"distance_Å": 2.2, "all_electrons_eV": -2.236, "VASP_eV": {"P and Tl at 400 eV": -1.802, "P and Tl_d at 400 eV": -2.245, "P_h and Tl_sv_GW at 900 eV": -2.241}}]}, "run_times": ["a free atom's levels in PySCF, in r²SCAN and then Hartree–Fock, to choose its frozen core, 2 runs (1 atoms): 3 to 9 s each on 16 vCPUs (AMD EPYC).", "all-electron runs of a free atom in PySCF: a search of its configurations in r²SCAN, and then LDA, PBE0, ωB97M-V, Hartree–Fock, MP2 and CCSD(T), 2 runs (1 atoms): 6 to 54 s each on 16 vCPUs (AMD EPYC).", "all-electron runs of the pair at each distance in PySCF: a search of its configurations in r²SCAN, and then LDA, PBE0, ωB97M-V, Hartree–Fock, MP2 and CCSD(T) (2 atoms): 2,282 s on 32 vCPUs (AMD EPYC).", "a search of the pair's configurations, in all-electron Hartree–Fock in PySCF (2 atoms): 1,392 s on 16 vCPUs (AMD EPYC).", "all-electron r²SCAN single points without spin in PySCF, of the pair and its atoms (2 atoms): 154 s on 16 vCPUs (AMD EPYC)."]}